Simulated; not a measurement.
{"formula": "GaSb3Se6", "space_group": "Cmc2_1", "property": "band gap", "method": {"name": "HSE06, without phonons or spin–orbit coupling, but for the values that name the coupling", "program": "dft", "known_error": "In our tests on 150 semiconductors to which it gave 1 to 4 eV, HSE06 missed the measured gap by 0.3 eV on average, and was up to about 1 eV too narrow in ionic ones."}, "notes": ["HSE06's band edges were sought on its k-mesh, at points where the ground state's bands lie at or near their edges, and where its own levels pointed to a narrower gap. So a place that symmetry doesn't fix is usually taken from those bands, and is only rough.", "The change that spin–orbit coupling makes to the gap is from HSE06 made self-consistent with it.", "In our tests on 16 gaps under 4 eV, HSE06 with the coupling was 0.2 eV narrower than measured on average, and it can be 1 eV narrower in an ionic crystal.", "Coordinates of k are in the reciprocal axes of the conventional cell."], "values": {"band_gap_eV": 1.46, "gap_type": "indirect", "valence_top_at": "zone-boundary point k = (0, 1, 0)", "conduction_bottom_at": "near k = (0, 0, 0.13)", "least_direct_gap_eV": 1.53, "least_direct_gap_at": "near k = (0, 0, 0.13)", "band_gap_with_spin_orbit_eV": 1.36, "least_direct_gap_with_spin_orbit_eV": 1.46}, "structure": {"cell": {"a": 11.62, "b": 14.452, "c": 6.883}, "sites": [["Ga", "4a", 0, 0.2196, 0], ["Sb", "4a", 0, 0.3778, 0.4653], ["Sb", "8b", 0.183, 0.1179, 0.3531], ["Se", "4a", 0, 0.0589, 0.1141], ["Se", "4a", 0, 0.2196, 0.6533], ["Se", "8b", 0.1601, 0.4689, 0.6633], ["Se", "8b", 0.171, 0.2765, 0.1615]], "relaxed_in": "r²SCAN+rVV10", "starting_structure": "a calculated one from the Alexandria database"}, "ground_state": {"method": "r²SCAN+rVV10", "program": "dft", "energy_above_hull_meV_per_atom": 91, "band_gap_eV": 1.06, "band_gap_with_spin_orbit_eV": 0.98, "magnetic_order": "none"}, "run_times": {"this_property": ["HSE06 single point with band energies (20 atoms, 36 k-points, bands at 6 k-points): 33 s on 32 vCPUs (AMD EPYC).", "HSE06 single point with band energies (20 atoms, 8 k-points, bands at 1 k-point): 21 s on 16 vCPUs (AMD EPYC).", "HSE06+SOC single point with band energies (20 atoms, 8 k-points, bands at 1 k-point): 1.9 min on 32 vCPUs (AMD EPYC).", "Together these used 85 vCPU-minutes."]}}